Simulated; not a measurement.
{"formula": "LaYTeO6", "space_group": "P-31c", "property": "dielectric response", "method": {"name": "r²SCAN perturbation theory, at 0 K", "program": "dft", "known_error": "In our tests against measurements, in r²SCAN, electronic permittivities of main-group and closed-shell compounds were typically 4% too high (65 crystals), and static ones under 20 were 4% off (85, mostly measured at room temperature)."}, "notes": ["The indices and the reflectance, at normal incidence, hold well below the gap and above the vibrations, and the polarisability is by Clausius and Mossotti's relation. A single permittivity is a mean over directions, and the single index and the reflectance follow from the mean electronic permittivity. The principal indices are listed lowest first, and the birefringence is their spread.", "Tensors have x along a and y in the plane of a and b, and a Born tensor is that of the atom at its site's listed position, with a row for each direction of the field.", "The listed frequencies are harmonic, at Γ and transverse, with each degenerate set given once. Stability away from Γ wasn't calculated.", "The values leave out spin–orbit coupling.", "The remaining notes are on the crystal's structure and ground state.", "The gap in r²SCAN is typically 20 to 30% too narrow, by our tests."], "values": {"static_permittivity": 19.3, "electronic_permittivity": 3.65, "ionic_permittivity": 15.7, "refractive_index": 1.91, "principal_refractive_indices": [1.847, 1.943, 1.943], "birefringence": 0.096, "reflectance_below_the_gap": 0.098, "electronic_polarisability_Å3_per_formula_unit": 15.1, "static_permittivity_tensor": [[15.5, 0, 0], [0, 15.5, 0], [0, 0, 27.0]], "electronic_permittivity_tensor": [[3.78, 0, 0], [0, 3.78, 0], [0, 0, 3.41]], "born_charges_e": [{"site": "La", "mean": 4.44, "tensor": [[4.31, -0.23, 0], [0.23, 4.31, 0], [0, 0, 4.69]]}, {"site": "Y", "mean": 3.69, "tensor": [[4.19, 0, 0], [0, 4.19, 0], [0, 0, 2.68]]}, {"site": "Te", "mean": 5.18, "tensor": [[5.48, 0, 0], [0, 5.48, 0], [0, 0, 4.59]]}, {"site": "O", "mean": -2.22, "tensor": [[-2.25, -0.22, 0.26], [-0.17, -2.41, -0.81], [0.24, -0.85, -1.99]]}], "infrared_active_frequencies_cm-1": [52, 104, 129, 137, 167, 233, 259, 329, 393, 426, 460, 533, 576, 600], "permittivity_that_each_adds": [5.82, 0.18, 3.48, 0.67, 0.0, 0.4, 1.62, 0.15, 1.3, 0.7, 0.59, 0.07, 0.27, 0.39], "other_optical_frequencies_cm-1": [90, 99, 115, 166, 204, 270, 275, 314, 338, 351, 403, 464, 488, 540, 546, 552, 610, 690, 693, 695], "highest_polar_longitudinal_frequency_cm-1": 709}, "structure": {"cell": {"a": 5.582, "c": 9.959}, "sites": [["La", "2b", 0, 0, 0], ["Y", "2c", "1/3", "2/3", 0.25], ["Te", "2d", "2/3", "1/3", 0.25], ["O", "12i", 0.0439, 0.3835, 0.6406]], "relaxed_in": "r²SCAN", "starting_structure": "a calculated one from the Alexandria database"}, "ground_state": {"method": "r²SCAN", "program": "dft", "energy_above_hull_meV_per_atom": 81, "magnetic_order": "none"}, "notes_on_the_results": {"notes": ["Of the 15.7 that the ions add to the mean permittivity, 5.82 comes from the vibration at 52 cm⁻¹ (kinetic energy 45% O, 20% Te, 19% Y and 16% La), 3.48 from that at 129 cm⁻¹ (66% La, 17% O and 11% Te) and 1.62 from that at 259 cm⁻¹ (59% Y, 29% O and 11% Te). The polar vibrations' mean frequency, weighted by what each adds and taken over inverse squares, is 80 cm⁻¹.", "The lowest optical vibration's kinetic energy is 45% O, 20% Te, 19% Y and 16% La, and the highest one's 84% O and 14% Te.", "The structure's symmetry forbids piezoelectricity."]}, "run_times": {"this_property": ["r²SCAN DFPT Γ-point phonons, permittivity and Born charges with their ground state (18 atoms, 48 k-points, further k-points of its own for the field's response): 58 s on 16 vCPUs (Intel Xeon)."]}}